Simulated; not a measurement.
{"material": "NiAl(110) on LaB₆(111) (calcium hexaboride structure)", "family": "metal films on borides", "design": {"metal": "NiAl(110)", "substrate": "LaB6(111)"}, "interface": "NiAl(110) on LaB₆(111) (calcium hexaboride structure)", "metal_structure": "caesium chloride", "model": "A clean film on a clean face, at 0 K. It is strained to a common cell with at least six of its atoms to a layer, and never to a smaller one or a multiple of that, even where the two lattices match, so it usually meets the face at many different sites. The work of adhesion is the work to part them, or twice the metal's surface energy if that is less. The contact angle follows from it by the Young–Dupré equation.", "method": "r²SCAN+rVV10 with PAW at 450 eV, in the DFT code. The learned potential PET-MAD searched for the face's reconstruction and the film's placing, and DFT relaxed the lowest that it found, with the ceramic's lower half held and the film's outer layers rigid. There is no dipole correction. Each material's crystal and surface energy, and an insulator's band edges, were calculated once beforehand, and aren't among this design's timed runs.", "check_against_measurements": {"summary": "The work of adhesion was compared with published wetting, mostly read at second hand (Samsonov 1973, Passerone 2006 and 2007, and others). Nearly all is of liquid drops, whose works were divided by 0.78, the median ratio of the liquids' measured tensions to the calculated surface energies. On 18 pairs, changes were 1.21 J/m² off, against 1.36 for predicting none. All 18 were calculated to wet fully, though 13 were measured at over 90°, perhaps on oxidised faces. Each value is then twice the metal's surface energy, whatever the substrate. With one disputed pair, Cu on TiB₂, the method is no better than predicting no change. The height is unchecked. Those pairs are all on TiB₂, ZrB₂ and HfB₂, so the other borides are unchecked, as are films of Sb, Bi and compounds.", "properties": {"work of adhesion": {"bar": "missed, with an error in a change of 1.21 J/m² where at most 0.45 was allowed, and 55% of signs right where 80% were needed", "least_change_taken_as_resolved": "1.3 J/m²"}}}, "warnings": ["The film is perfectly ordered, and none of its elements is let gather at a face. Its contact angle is only formal."], "work_of_adhesion_J_per_m2": 1.76, "work_to_part_J_per_m2": 1.76, "work_to_part_before_sides_relax_J_per_m2": 2.45, "work_to_part_by_PET_MAD_J_per_m2": 1.32, "contact_angle_degrees": 97, "metal_surface_energy_J_per_m2": 2.0, "ceramic_surface_energy_mean_of_both_faces_J_per_m2": 1.83, "first_layer_above_highest_ceramic_atom_angstrom": 1.85, "first_layer_to_nearest_ceramic_atom": {"Al–B": {"least_angstrom": 2.2, "mean_angstrom": 2.47}, "Al–La": {"least_angstrom": 3.17, "mean_angstrom": 3.33}, "Ni–B": {"least_angstrom": 2.04, "mean_angstrom": 2.68}, "Ni–La": {"least_angstrom": 2.88, "mean_angstrom": 3.57}}, "in_the_top_angstrom_of_a_cell_of_the_bare_face": "6 B and 1 La", "area_angstrom2": 89.4, "film_principal_strains": [0.0263, -0.0573], "angle_as_laid_between_film_shortest_in_plane_bond_and_face_shortest_repeat_degrees": 7.6, "k_mesh": [5, 2, 1], "crystals": ["LaB₆ is indexed in Pm-3m, with a = 4.147 Å, as DFT relaxed it. It started from the Crystallography Open Database's entry 2104747, which PET-MAD relaxed first.", "NiAl is indexed in Pm-3m, with a = 2.857 Å, as DFT relaxed it. It started from the Crystallography Open Database's entry 9008802, which PET-MAD relaxed first."], "structure_relaxed_by_PET_MAD": {"cell_angstrom": [[5.864, 0.0, 0.0], [2.932, 15.236, 0.0], [0.0, 0.0, 27.147]], "elements": ["B", "B", "B", "B", "B", "B", "B", "B", "B", "La", "La", "La", "B", "B", "B", "B", "B", "B", "B", "B", "B", "B", "B", "B", "B", "B", "B", "B", "B", "B", "La", "La", "La", "B", "B", "B", "B", "B", "B", "B", "B", "B", "B", "B", "B", "B", "B", "B", "B", "B", "B", "La", "La", "La", "B", "B", "B", "B", "B", "B", "B", "B", "B", "B", "B", "B", "B", "B", "B", "B", "B", "B", "La", "La", "La", "B", "B", "B", "B", "B", "B", "B", "B", "B", "Al", "Al", "Al", "Al", "Al", "Al", "Al", "Al", "Ni", "Ni", "Ni", "Ni", "Ni", "Ni", "Ni", "Ni", "Al", "Al", "Al", "Al", "Al", "Al", "Al", "Al", "Ni", "Ni", "Ni", "Ni", "Ni", "Ni", "Ni", "Ni", "Al", "Al", "Al", "Al", "Al", "Al", "Al", "Al", "Ni", "Ni", "Ni", "Ni", "Ni", "Ni", "Ni", "Ni", "Al", "Al", "Al", "Al", "Al", "Al", "Al", "Al", "Ni", "Ni", "Ni", "Ni", "Ni", "Ni", "Ni", "Ni"], "positions_angstrom": [[3.741, 4.613, 5.5], [6.673, 9.692, 5.5], [3.741, 14.77, 5.5], [5.865, 0.933, 5.501], [2.933, 6.012, 5.501], [5.865, 11.091, 5.501], [2.125, 4.612, 5.502], [5.057, 9.691, 5.502], [7.989, 14.77, 5.502], [2.932, 1.693, 5.956], [5.864, 6.772, 5.956], [2.932, 11.85, 5.956], [4.993, 3.889, 6.272], [2.061, 8.968, 6.272], [4.993, 14.047, 6.272], [5.864, 2.379, 6.272], [2.932, 7.458, 6.272], [5.864, 12.537, 6.272], [0.872, 3.889, 6.273], [3.804, 8.968, 6.273], [6.736, 14.047, 6.273], [0.881, 2.876, 7.732], [3.814, 7.955, 7.732], [6.746, 13.034, 7.732], [5.864, 4.404, 7.731], [2.932, 9.483, 7.731], [5.864, 14.561, 7.731], [4.982, 2.877, 7.731], [2.05, 7.955, 7.731], [4.982, 13.034, 7.731], [2.934, 15.234, 8.316], [2.934, 5.076, 8.316], [5.866, 10.155, 8.316], [2.052, 2.201, 8.723], [4.984, 7.28, 8.723], [7.917, 12.358, 8.723], [2.932, 0.677, 8.723], [5.864, 5.756, 8.723], [2.932, 10.834, 8.723], [3.812, 2.201, 8.723], [6.744, 7.28, 8.723], [3.812, 12.358, 8.723], [3.812, 1.182, 10.139], [6.747, 6.257, 10.17], [3.808, 11.351, 10.19], [2.932, 2.701, 10.148], [5.863, 7.8, 10.185], [2.932, 12.866, 10.16], [2.054, 1.181, 10.139], [4.984, 6.255, 10.17], [7.92, 11.349, 10.188], [5.872, 3.371, 10.832], [2.938, 8.471, 10.829], [5.87, 13.54, 10.844], [4.997, 0.52, 11.108], [2.05, 5.534, 11.173], [4.986, 10.7, 11.232], [2.933, 4.026, 11.173], [5.862, 9.185, 11.208], [2.933, 14.225, 11.138], [0.87, 0.519, 11.109], [3.814, 5.532, 11.174], [6.742, 10.698, 11.231], [3.818, 4.51, 12.655], [6.73, 9.677, 12.7], [3.812, 14.761, 12.561], [5.866, 1.018, 12.564], [2.932, 6.014, 12.618], [5.864, 11.24, 12.725], [2.046, 4.51, 12.652], [4.995, 9.679, 12.699], [7.921, 14.762, 12.56], [2.937, 1.684, 12.846], [5.866, 6.777, 12.924], [2.93, 11.864, 13.074], [4.954, 3.793, 13.748], [2.075, 8.876, 13.563], [5.028, 14.241, 13.581], [5.867, 2.273, 13.67], [2.932, 7.402, 13.504], [5.866, 12.656, 13.795], [0.908, 3.793, 13.742], [3.784, 8.879, 13.562], [6.707, 14.236, 13.58], [1.434, 2.305, 15.528], [4.442, 2.305, 15.53], [4.317, 6.145, 15.627], [4.438, 9.948, 15.506], [4.372, 13.598, 15.554], [1.566, 6.148, 15.624], [7.305, 9.948, 15.505], [7.364, 13.598, 15.555], [0.005, 0.419, 15.603], [2.938, 0.251, 15.415], [2.941, 4.16, 15.664], [2.943, 8.108, 15.425], [2.938, 11.764, 15.887], [5.875, 4.434, 15.519], [5.873, 7.974, 15.77], [5.87, 11.764, 15.732], [1.479, 0.369, 17.544], [4.396, 0.368, 17.544], [4.416, 4.177, 17.595], [4.379, 8.001, 17.622], [4.432, 11.793, 17.686], [1.462, 4.177, 17.594], [1.499, 8.001, 17.622], [7.309, 11.794, 17.686], [5.871, 2.28, 17.603], [2.94, 2.263, 17.565], [2.94, 6.076, 17.644], [2.939, 9.877, 17.609], [2.939, 13.713, 17.627], [5.872, 6.092, 17.649], [5.872, 9.879, 17.611], [5.87, 13.719, 17.596], [1.473, 2.274, 19.626], [4.406, 2.274, 19.626], [4.406, 6.083, 19.626], [4.406, 9.892, 19.626], [4.406, 13.701, 19.626], [1.473, 6.083, 19.626], [7.338, 9.892, 19.626], [7.338, 13.701, 19.626], [0.007, 0.369, 19.626], [2.939, 0.369, 19.626], [2.939, 4.178, 19.626], [2.939, 7.987, 19.626], [2.939, 11.796, 19.626], [5.872, 4.178, 19.626], [5.872, 7.987, 19.626], [5.872, 11.796, 19.626], [1.473, 0.369, 21.646], [4.406, 0.369, 21.646], [4.406, 4.178, 21.646], [4.406, 7.987, 21.646], [4.406, 11.796, 21.646], [1.473, 4.178, 21.646], [1.473, 7.987, 21.646], [7.338, 11.796, 21.646], [5.872, 2.274, 21.646], [2.939, 2.274, 21.646], [2.939, 6.083, 21.646], [2.939, 9.892, 21.646], [2.939, 13.701, 21.646], [5.872, 6.083, 21.646], [5.872, 9.892, 21.646], [5.872, 13.701, 21.646]]}, "structure_relaxed_by_DFT": {"cell_angstrom": [[5.864, 0.0, 0.0], [2.932, 15.236, 0.0], [0.0, 0.0, 27.147]], "elements": ["B", "B", "B", "B", "B", "B", "B", "B", "B", "La", "La", "La", "B", "B", "B", "B", "B", "B", "B", "B", "B", "B", "B", "B", "B", "B", "B", "B", "B", "B", "La", "La", "La", "B", "B", "B", "B", "B", "B", "B", "B", "B", "B", "B", "B", "B", "B", "B", "B", "B", "B", "La", "La", "La", "B", "B", "B", "B", "B", "B", "B", "B", "B", "B", "B", "B", "B", "B", "B", "B", "B", "B", "La", "La", "La", "B", "B", "B", "B", "B", "B", "B", "B", "B", "Al", "Al", "Al", "Al", "Al", "Al", "Al", "Al", "Ni", "Ni", "Ni", "Ni", "Ni", "Ni", "Ni", "Ni", "Al", "Al", "Al", "Al", "Al", "Al", "Al", "Al", "Ni", "Ni", "Ni", "Ni", "Ni", "Ni", "Ni", "Ni", "Al", "Al", "Al", "Al", "Al", "Al", "Al", "Al", "Ni", "Ni", "Ni", "Ni", "Ni", "Ni", "Ni", "Ni", "Al", "Al", "Al", "Al", "Al", "Al", "Al", "Al", "Ni", "Ni", "Ni", "Ni", "Ni", "Ni", "Ni", "Ni"], "positions_angstrom": [[3.741, 4.613, 5.5], [6.673, 9.692, 5.5], [3.741, 14.77, 5.5], [5.865, 0.933, 5.501], [2.933, 6.012, 5.501], [5.865, 11.091, 5.501], [2.125, 4.612, 5.502], [5.057, 9.691, 5.502], [7.989, 14.77, 5.502], [2.932, 1.693, 5.956], [5.864, 6.772, 5.956], [2.932, 11.85, 5.956], [4.993, 3.889, 6.272], [2.061, 8.968, 6.272], [4.993, 14.047, 6.272], [5.864, 2.379, 6.272], [2.932, 7.458, 6.272], [5.864, 12.537, 6.272], [0.872, 3.889, 6.273], [3.804, 8.968, 6.273], [6.736, 14.047, 6.273], [0.881, 2.876, 7.732], [3.814, 7.955, 7.732], [6.746, 13.034, 7.732], [5.864, 4.404, 7.731], [2.932, 9.483, 7.731], [5.864, 14.561, 7.731], [4.982, 2.877, 7.731], [2.05, 7.955, 7.731], [4.982, 13.034, 7.731], [2.934, 15.234, 8.316], [2.934, 5.076, 8.316], [5.866, 10.155, 8.316], [2.052, 2.201, 8.723], [4.984, 7.28, 8.723], [7.917, 12.358, 8.723], [2.932, 0.677, 8.723], [5.864, 5.756, 8.723], [2.932, 10.834, 8.723], [3.812, 2.201, 8.723], [6.744, 7.28, 8.723], [3.812, 12.358, 8.723], [3.814, 1.178, 10.139], [6.751, 6.256, 10.171], [3.814, 11.354, 10.179], [2.933, 2.702, 10.152], [5.865, 7.803, 10.181], [2.933, 12.872, 10.158], [2.052, 1.178, 10.139], [4.979, 6.256, 10.171], [7.917, 11.353, 10.179], [5.864, 3.376, 10.638], [2.934, 8.466, 10.682], [5.866, 13.551, 10.645], [4.998, 0.521, 11.094], [2.045, 5.534, 11.157], [4.984, 10.709, 11.197], [2.933, 4.024, 11.16], [5.866, 9.183, 11.171], [2.933, 14.221, 11.136], [0.868, 0.52, 11.094], [3.821, 5.534, 11.157], [6.747, 10.708, 11.196], [3.822, 4.519, 12.637], [6.734, 9.687, 12.657], [3.817, 14.767, 12.552], [5.866, 1.027, 12.545], [2.933, 6.029, 12.589], [5.866, 11.249, 12.682], [2.043, 4.519, 12.636], [4.997, 9.687, 12.656], [7.914, 14.767, 12.552], [2.932, 1.664, 12.836], [5.864, 6.85, 12.9], [2.933, 11.85, 13.015], [4.962, 3.808, 13.725], [2.09, 8.912, 13.503], [5.034, 14.212, 13.548], [5.866, 2.324, 13.611], [2.933, 7.44, 13.428], [5.867, 12.662, 13.755], [0.903, 3.809, 13.723], [3.777, 8.913, 13.502], [6.697, 14.213, 13.548], [1.411, 2.289, 15.544], [4.459, 2.288, 15.543], [4.283, 6.108, 15.663], [4.442, 9.895, 15.536], [4.36, 13.567, 15.541], [1.589, 6.109, 15.661], [7.295, 9.894, 15.537], [7.375, 13.568, 15.54], [0.004, 0.355, 15.662], [2.935, 0.238, 15.435], [2.935, 4.12, 15.7], [2.938, 8.086, 15.367], [2.936, 11.723, 15.895], [5.869, 4.436, 15.527], [5.868, 7.919, 15.796], [5.868, 11.74, 15.718], [1.491, 0.335, 17.555], [4.381, 0.334, 17.554], [4.43, 4.143, 17.605], [4.351, 7.967, 17.623], [4.435, 11.757, 17.68], [1.442, 4.143, 17.605], [1.522, 7.967, 17.622], [7.302, 11.757, 17.68], [5.868, 2.231, 17.624], [2.936, 2.232, 17.583], [2.936, 6.019, 17.704], [2.936, 9.856, 17.625], [2.936, 13.682, 17.649], [5.869, 6.081, 17.646], [5.869, 9.831, 17.627], [5.868, 13.672, 17.601], [1.47, 2.244, 19.635], [4.402, 2.244, 19.635], [4.402, 6.053, 19.635], [4.402, 9.862, 19.635], [4.402, 13.671, 19.635], [1.47, 6.053, 19.635], [7.335, 9.862, 19.635], [7.335, 13.671, 19.635], [0.004, 0.34, 19.635], [2.936, 0.34, 19.635], [2.936, 4.149, 19.635], [2.936, 7.958, 19.635], [2.936, 11.767, 19.635], [5.868, 4.149, 19.635], [5.868, 7.958, 19.635], [5.868, 11.767, 19.635], [1.47, 0.34, 21.655], [4.402, 0.34, 21.655], [4.402, 4.149, 21.655], [4.402, 7.958, 21.655], [4.402, 11.767, 21.655], [1.47, 4.149, 21.655], [1.47, 7.958, 21.655], [7.335, 11.767, 21.655], [5.868, 2.244, 21.655], [2.936, 2.244, 21.655], [2.936, 6.053, 21.655], [2.936, 9.862, 21.655], [2.936, 13.671, 21.655], [5.868, 6.053, 21.655], [5.868, 9.862, 21.655], [5.868, 13.671, 21.655]]}, "notes_on_the_results": {"warnings": ["The ceramic's highest atom, from which the height is taken, is one B that stands 0.36 Å higher than the top of the bare face. It needn't have risen alone."]}, "run_times": ["search of a film's placings with PET-MAD (148 atoms): 83 s on 16 vCPUs (AMD EPYC).", "r²SCAN+rVV10 relaxation of a slab, 5 runs (64 to 148 atoms): 45 to 256 s each on 16 vCPUs (AMD EPYC)."]}